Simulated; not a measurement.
{"formula": "Cs2Ag2ZrTe4", "space_group": "C222", "property": "orbital make-up of the electronic states", "method": {"name": "r²SCAN+rVV10, with Löwdin's projections of the states", "program": "our DFT code", "known_error": "In our tests on 61 crystals, our DFT code and VASP agreed within 0.05 eV on a centre and 1 point on a share nine times in ten, but another choice of orbitals often changes a share by 10 to 60% of itself, and typically moves a centre by 0.1 eV, or by 0.3 for an early metal's d and 0.7 for a metal's p."}, "notes": ["Our DFT code projects the states on free atoms' orbitals, made orthogonal by Löwdin's method, and our own script averages over energy, so counts and shares are approximate.", "A shell's centre is the mean energy of the middle 80% of its filled states, over all its element's atoms, and its marks are the means around their 10% and 90% points. Its count includes its share of the bonds, so a formally empty shell has one too.", "Energies are from the valence-band top, and states are counted down to −12 eV, or −17 for Cs 5p, Zr 4d, Te 5s and Te 5p. A shell may have gaps between its marks, so its centre is a mean and needn't be a level. Weight in a distant band can pull a mark far out, and the centre too.", "The shares of the highest filled and the lowest empty state are means over any states that are degenerate with them. Those within 0.3 eV can differ, since a flatter band nearby can outweigh that state.", "The rest of the states lies in shells that aren't named, such as most elements' outer s, or in no orbital, as between the atoms. Most metals' empty p shells aren't projected on, so their neighbours' counts and shares take in part of that weight.", "The empty d shell of Cs isn't projected on, so the other atoms' shares take in part of that weight.", "These states are calculated without spin–orbit coupling, which would split Cs 5p and Te 5p.", "The remaining notes are on the crystal's structure and ground state.", "r²SCAN+rVV10 puts Cu's and Ag's filled d levels too high, so such a compound's gap is typically 0.6 to 1.1 eV too narrow, and can close."], "values": {"filled_shells": {"Cs 5p": {"electrons_per_atom": 6.0, "centre_eV": -8.67, "lower_mark_eV": -8.8, "upper_mark_eV": -8.6}, "Ag 4d": {"electrons_per_atom": 9.9, "centre_eV": -3.94, "lower_mark_eV": -4.4, "upper_mark_eV": -2.3}, "Zr 4d": {"electrons_per_atom": 3.0, "centre_eV": -2.01, "lower_mark_eV": null, "upper_mark_eV": -0.9}, "Te 5s": {"electrons_per_atom": 1.8, "centre_eV": -10.63, "lower_mark_eV": -10.9, "upper_mark_eV": -8.3}, "Te 5p": {"electrons_per_atom": 4.8, "centre_eV": -1.93, "lower_mark_eV": -4.1, "upper_mark_eV": -0.5}}, "shares_within_0.3_eV_of_the_valence_band_top_percent": {"Te 5p": 83, "Ag 4d": 11, "Zr 4d": 2, "the rest": 3}, "shares_within_0.3_eV_of_the_conduction_band_bottom_percent": {"Zr 4d": 55, "Te 5p": 15, "Te 5s": 1, "Ag 4d": 1, "the rest": 28}, "shares_of_the_highest_filled_state_percent": {"Te 5p": 90, "Ag 4d": 8, "the rest": 2}, "shares_of_the_lowest_empty_state_percent": {"Zr 4d": 54, "Te 5p": 13, "Te 5s": 1, "the rest": 32}}, "structure": {"cell": {"a": 6.547, "b": 15.207, "c": 6.543}, "sites": [["Cs", "4k", 0.25, 0.25, 0.2601], ["Ag", "2a", 0, 0, 0], ["Ag", "2c", 0.5, 0, 0.5], ["Zr", "2b", 0, 0.5, 0], ["Te", "8l", 0.2429, 0.3943, 0.7582]], "relaxed_in": "r²SCAN+rVV10", "starting_structure": "a measured one from the Crystallography Open Database"}, "ground_state": {"method": "r²SCAN+rVV10", "program": "our DFT code", "energy_above_hull_meV_per_atom": 0, "magnetic_order": "none"}, "notes_on_the_results": {"notes": ["Part of Zr 4d lies far down, among the s bands, which pull its lower mark down to −6.5 eV, so that isn't given as a value.", "The highest energy at which Cs 5p holds most of the states is −8.48 eV, and the next band begins 3.80 eV above that."]}, "run_times": {"this_property": ["Our DFT code, r²SCAN+rVV10 single point with density of states (9 atoms, 4×4×4 k-mesh, 9×9×9 k-mesh for the density of states): 36 s on 16 vCPUs (AMD EPYC)."]}}